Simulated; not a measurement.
{"formula": "Ga3AlP4", "space_group": "P-43m", "property": "vacancy", "of": {"defect": "P vacancy", "charge": 0}, "method": {"name": "r²SCAN supercell, relaxed in a fixed cell", "program": "dft", "known_error": "In 25 pure metals the vacancy's energy was 0.3 eV from the measured one on average and up to 1.1 eV off, and five vacancies other than O's in compounds with a gap were 0.2 to 1.1 eV too low; no alloy or metallic compound was checked, and of magnetic compounds only two oxides, whose O vacancies were 0.3 and 0.9 eV too high."}, "notes": ["It is in a supercell of 64 atoms that repeats every 10.9 Å.", "In the compound the chemical potential of P is at most its element's, and wherever it is lower, the vacancy costs less by as much.", "Only the neutral defect was calculated, though in a crystal with a gap a charged one may cost less.", "The remaining notes are on the crystal's structure and ground state.", "The gap in r²SCAN is typically 20 to 30% too narrow, by our tests."], "values": {"formation_energy_with_its_atom_put_in_its_element_eV": 4.2, "the_same_with_no_atom_moved_eV": 4.42, "element_as": "black P (space group Cmce; measured enthalpies start from red P or else from white P, which lies higher)", "change_of_net_moment_muB": 1.0}, "structure": {"cell": {"a": 5.46}, "sites": [["Ga", "3c", 0, 0.5, 0.5], ["Al", "1a", 0, 0, 0], ["P", "4e", 0.25, 0.25, 0.25]], "relaxed_in": "r²SCAN", "starting_structure": "an ordered model of a disordered alloy, made by putting other elements into a structure from the Materials Project or the Crystallography Open Database and relaxing it with the learned potential PET-OMat"}, "ground_state": {"method": "r²SCAN", "program": "dft", "energy_above_hull_meV_per_atom": 3, "magnetic_order": "none"}, "notes_on_the_results": {"notes": ["Relaxing moves the nearest atoms: 3 Ga by 0.15 Å inwards on average; 1 Al by 0.30 Å inwards.", "The crystal's gap in r²SCAN is 1.88 eV, and the vacancy leaves 1.0 electrons in it, about 1.0 eV above the valence band (from 0.9 to 1.4 eV in this cell), and 3.0 empty states in it, about 1.4 eV above the valence band (from 0.9 to 1.8 eV in this cell). Further empty levels lie down to about 0.1 eV under the conduction band.", "A learned potential (PET-OMat) gave DFT its first guess, and found no other low minimum by pushing the atoms around this vacancy. From the undistorted crystal, DFT reached the same energy."]}, "run_times": {"this_property": ["The learned potential PET-OMat, relaxations of a supercell with a vacancy (63 atoms, 1 defect position): 34 s on 16 vCPUs (Intel Xeon).", "r²SCAN relaxation in a fixed cell, 5 runs (4 k-points): from 11 s (63 atoms, 6 steps) to 18 s (63 atoms, spin-polarised, 2 steps) on 16 vCPUs (AMD EPYC), summing to 70 s.", "r²SCAN single point, 6 runs (63 atoms, spin-polarised): from 14 s (4 k-points) to 50 s (3×3×3 k-mesh) on 16 vCPUs (AMD EPYC), summing to 2.1 min.", "r²SCAN single point, 2 runs (8 atoms): 5 s (32 k-points) and 6 s (6×6×6 k-mesh) on 4 vCPUs.", "Together these used 63 vCPU-minutes.", "Its runs, timed or not, include those on the perfect crystal, but not any shared ones behind its element's energy."]}}